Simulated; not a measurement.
{"formula": "HfMn2Si2", "space_group": "I4/mmm", "property": "magnetic ground state among collinear orders", "method": {"name": "r²SCAN", "program": "dft", "known_error": "On metals of V to Ni other than oxides and halides in our tests, it told rightly whether a magnet has a net moment or is an antiferromagnet in 82 of 96, made strong magnets' net moments 14% too large on average, and gave moments to 13 of 22 that have no magnetic order. Its competing phases and elements may have used any of our builds. Put on one zero, their energies agreed within 0.13 meV per atom in nine of ten, but about one magnetic run in fifty ended in another state."}, "notes": ["The moments are spins alone, and a site's is that within a sphere whose radius is about 0.4 of its atom's shortest bond.", "The values with spin–orbit coupling rest on a further run, with no atom moved and the spins started along c. All the others leave it out.", "Moments that are too large can reverse the polarisation's sign, as they do in iron.", "In our tests r²SCAN made most magnetic metals' net moments too large, a few by over half. A weak moment can be several times too large, and even a large one may not be real."], "caution": "Some of these results are doubtful; see the notes after them.", "structure": {"cell": {"a": 3.701, "c": 10.368}, "sites": [["Hf", "2a", 0, 0, 0], ["Mn", "4d", 0, 0.5, 0.25], ["Si", "4e", 0, 0, 0.3888]], "relaxed_in": "r²SCAN", "starting_structure": "a calculated one from the Open Quantum Materials Database"}, "values": {"magnetic_order": "ferromagnetic", "kind_of_order_is_decided_in_this_method": true, "net_moment_μB_per_formula_unit": 4.35, "magnetisation_T": 0.71, "site_moments_μB": {"Hf": -0.11, "Mn": 2.26, "Si": -0.06}, "spin_polarisation_at_fermi_level_percent": -10, "with_spin_orbit": {"sizes_of_spin_moments_μB": {"Mn": 2.29}, "net_spin_moment_μB_per_formula_unit": 4.45}, "without_it_on_the_same_k_points": {"sizes_of_spin_moments_μB": {"Mn": 2.29}, "net_spin_moment_μB_per_formula_unit": 4.46}, "list_of_orders": [{"order": "parallel spins", "energy_meV_per_magnetic_atom": 0}, {"order": "spins opposed in none of the Mn–Mn pairs at 2.62 Å and half at 5.18 Å", "energy_meV_per_magnetic_atom": 9.0}, {"order": "spins opposed in none of the Mn–Mn pairs at 2.62 Å and all at 5.18 Å", "energy_meV_per_magnetic_atom": 21}, {"order": "spins opposed in 1/4 of the Mn–Mn pairs at 2.62 Å and all at 5.18 Å", "energy_meV_per_magnetic_atom": 102}, {"order": "spins opposed in all of the Mn–Mn pairs at 2.62 Å and none at 5.18 Å", "energy_meV_per_magnetic_atom": 272}]}, "ground_state": {"method": "r²SCAN", "program": "dft", "energy_above_hull_meV_per_atom": 18}, "notes_on_the_results": {"notes": ["By their coarse meshes of k-points, the list's energies can be several meV off.", "The polarisation is averaged over about 0.1 eV, and is negative since it favours the minority spin.", "This is the lowest state found from 16 collinear starts. The list's distances and energies, per Mn, are from rougher runs with fewer k-points, on the structure relaxed from parallel spins. With the two compared states relaxed and with the full k-points, the best other state of short period (spins opposed in none of the pairs at 2.62 Å and all at 5.18 Å) lies 20 meV per Mn higher. An order that turns over less often, as with two layers up and two down, or unevenly, as with one spin in four, lies closer to parallel spins, at +9.2 meV per Mn with the full k-points, but isn't counted as the best other state. The list leaves out further states, from +116 up."]}}